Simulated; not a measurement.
{"formula": "MgRh6Si4", "space_group": "P-6m2", "property": "electric field gradients and quadrupole couplings", "method": {"name": "r²SCAN", "program": "our DFT code", "known_error": "In our tests on 74 crystals, 83 quadrupole couplings of various elements lay typically 10% from the measured ones, and within 25% four times in five, though small ones can be far off."}, "notes": ["The gradients are for atoms at rest. Vzz is the tensor's principal value of largest size. A coupling is the size of eQVzz/h, for the isotope's tabulated quadrupole moment Q (Stone, IAEA, INDC(NDS)-0833, 2021). A site's number counts its element's sites in the structure's order."], "caution": "Some of these results are doubtful; see the notes after them.", "values": {"sites": {"Mg": {"Vzz_1e21_V_per_m2": -0.57, "asymmetry": 0.0, "Vzz_axis": "along c", "isotope": "25Mg", "quadrupole_coupling_size_MHz": 2.74, "highest_NQR_line_MHz": 0.821}, "Rh1": {"Vzz_1e21_V_per_m2": 5.27, "asymmetry": 0.26}, "Rh2": {"Vzz_1e21_V_per_m2": -7.1, "asymmetry": 0.94}, "Si1": {"Vzz_1e21_V_per_m2": 1.4, "asymmetry": 0.0}, "Si2": {"Vzz_1e21_V_per_m2": 3.5, "asymmetry": 0.59}}}, "structure": {"cell": {"a": 6.992, "c": 3.643}, "sites": [["Mg", "1a", 0, 0, 0], ["Rh", "3j", 0.5337, 0.4663, 0], ["Rh", "3k", 0.1928, 0.8072, 0.5], ["Si", "1c", "1/3", "2/3", 0], ["Si", "3k", 0.8009, 0.1991, 0.5]], "relaxed_in": "r²SCAN", "starting_structure": "a calculated one, made by putting other elements into a structure from the Materials Project or the Crystallography Open Database and relaxing it with the learned potential PET-OMat"}, "ground_state": {"method": "r²SCAN", "program": "our DFT code", "energy_above_hull_meV_per_atom": 0, "magnetic_order": "none"}, "repeats": [{"of": "a calculation of field gradients", "report": ["Electric field gradients at Mg, by VASP in r²SCAN, for the crystal at rest. Vzz is the tensor's principal value of largest size, in 10²¹ V/m², and η its asymmetry. C_Q is the size of eQVzz/h, for ²⁵Mg, which has spin 5/2 and Q = +199 mb. Every atom is held where it was in our DFT code's calculation of the field gradients.", "Mg: Vzz = −0.63 along c and η = 0, so ²⁵Mg has C_Q = 3.05 MHz and its highest NQR line at 0.915 MHz.", "Vzz at other sites: Rh1 +5.46, Rh2 −7.96, Si1 +1.34, Si2 +3.54.", "In our tests in r²SCAN, gradients of under 10²¹ V/m² differed between the two codes by 0.09 × 10²¹ or more at one site in ten.", "The number of sites follows from the structure, which the repeat holds, so it isn't checked."]}], "notes_on_the_results": {"notes": ["At Rh1, Rh2, Si1 and Si2, a coarser mesh of k-points may change the gradient by up to a quarter, or by 0.04 × 10²¹ V/m² where it is small.", "Where the asymmetry is near 1, Vzz's sign and axis say little."]}, "run_times": {"this_property": ["Our DFT code, r²SCAN single point with electric field gradients, 2 runs (11 atoms): 25 s (686 k-points) and 42 s (1,458 k-points) on 4 vCPUs (AMD EPYC)."]}}